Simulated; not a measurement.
{"formula": "ScSe3", "space_group": "Cmcm", "property": "Bader charges", "method": {"name": "r²SCAN+rVV10, with Bader's analysis of the density", "program": "our DFT code", "known_error": "In our tests on over 100 crystals, our DFT code's and VASP's mean charges of an element differed by 0.01 e in the median, and by about 0.3 e at most, in perchlorates, where our DFT code's match a calculation with all the electrons."}, "notes": ["Sites are numbered by element in the order of the structure's list, and are given only where an element's atoms differ by 0.05 e or more.", "A Bader charge is not an oxidation state: in a salt it's usually smaller, and in an alloy it also counts how the atoms share the space.", "Our own script averages the atoms' charges, and gives any maximum of the density on a bond between two like atoms of a non-metal or metalloid to those atoms.", "Electrons between the atoms, as in an electride, count as an atom's unless the density has a maximum there."], "values": {"mean_charges_e": {"Sc": 1.76, "Se": -0.59}, "charges_of_unlike_sites_e": {"Se1": -1.18, "Se2": -0.29, "Se3": -0.29}, "mean_basin_volumes_Å3": {"Sc": 10.8, "Se": 24.5}}, "structure": {"cell": {"a": 3.785, "b": 23.4, "c": 3.805}, "sites": [["Sc", "4c", 0, 0.1722, 0.25], ["Se", "4c", 0, 0.2931, 0.25], ["Se", "4c", 0, 0.5753, 0.25], ["Se", "4c", 0, 0.9247, 0.25]], "relaxed_in": "r²SCAN+rVV10", "starting_structure": "a calculated one from the Alexandria database"}, "ground_state": {"method": "r²SCAN+rVV10", "program": "our DFT code", "energy_above_hull_meV_per_atom": 84, "magnetic_order": "none"}, "run_times": {"this_property": ["Our DFT code, r²SCAN+rVV10 single point with Bader charges (8 atoms, 640 k-points): 13 s on 16 vCPUs (AMD EPYC)."]}}